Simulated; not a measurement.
{"series": "H that leaves one passivated site, to end in a nearby bond (at H110, a dangling bond on As, backed by three Ga) in a stack of HfO₂ on GaAs(110), by the charge", "what_changes": "the charge", "about": "These values are gathered from the members' own records, and the series may have further members that aren't given here. A pair of members is compared in the methods that have both. The methods disagree on it if two put it in opposite orders, each by more than any stated margin, and it's otherwise too close to tell if one is within that margin. Signs are counted likewise. A percentage is null where the mean size is within the margin. Agreement between methods doesn't show that they're right.", "quantities": [{"quantity": "the barrier from the start, in eV", "methods_and_checks": [{"for": ["no added charge"], "about": "Plane-wave PAW DFT, with waves that fade out about a cutoff of 510 eV and end at 561, the one k-point (¼, ¼, ¼) and 0.01 eV of Gaussian smearing. A learned potential proposed each route, and r²SCAN and HSE06 each relaxed its ends and its elastic band, unless a member's note says otherwise. The other hybrids are single points on HSE06's path, and the other functionals on r²SCAN's. Each member has its own lowest route, so the partner atoms can differ, as well as what the series changes. A route has a start and an end. Each is this route's own local minimum, with the reactants or the products side by side, and their lowest form can lie well under it. Against 10 measured activation energies of H₂'s reaction with dangling bonds and of the H's loss, with zero-point terms, HSE06 was 0.35 eV off on average (16% of their size). That missed our marks, but beat predicting no change between like cases. The others' mean misses were: HISS 0.36 eV (17%), r²SCAN 0.39 eV (18%). At the Si and Ge of a channel, its barriers counted from H₂ in the gas were on average 0.33 eV too low (21%), and its energies to free an H atom 0.48 eV too high (18%). Some of the measured barriers count from H₂ dissolved in the oxide, which could move that first error by 0.1 eV (6%) either way. Those are all in Si, SiGe, SiC or SiO₂, and no other material's, passivant's or step's energy was checked. On HfO₂ on GaAs(110): Its faces' As was allowed to bond to the film's metal but not to O, which sets a large dipole. One As atom there is threefold. In HSE06 the film's bands, and probably its defects' levels with them, lie 1.1 eV lower against the channel than on a cation-terminated (001) face, and the barrier for electrons is 1.0 eV in place of 2.1."}, {"for": ["+1"], "about": "Plane-wave PAW DFT, with waves that fade out about a cutoff of 510 eV and end at 561, the one k-point (¼, ¼, ¼) and 0.01 eV of Gaussian smearing. A learned potential proposed each route, and r²SCAN and HSE06 each relaxed its ends and its elastic band, unless a member's note says otherwise. The other hybrids are single points on HSE06's path, and the other functionals on r²SCAN's. Each member has its own lowest route, so the partner atoms can differ, as well as what the series changes. A route has a start and an end. Each is this route's own local minimum, with the reactants or the products side by side, and their lowest form can lie well under it. Against 10 measured activation energies of H₂'s reaction with dangling bonds and of the H's loss, with zero-point terms, HSE06 was 0.35 eV off on average (16% of their size). That missed our marks, but beat predicting no change between like cases. The others' mean misses were: HISS 0.36 eV (17%), r²SCAN 0.39 eV (18%). At the Si and Ge of a channel, its barriers counted from H₂ in the gas were on average 0.33 eV too low (21%), and its energies to free an H atom 0.48 eV too high (18%). Some of the measured barriers count from H₂ dissolved in the oxide, which could move that first error by 0.1 eV (6%) either way. Those are all in Si, SiGe, SiC or SiO₂, and no other material's, passivant's or step's energy was checked. For HfO₂ on GaAs(110), the HSE06 barrier for holes from GaAs into amorphous HfO₂, as a mean over its interfaces, is 0.92 eV (38%) over the median of 3 laboratories' measurements, which span 0.8 eV. For HfO₂ on GaAs(110), the HSE06 barrier for electrons from the valence edge of GaAs into amorphous HfO₂, as a mean over its interfaces, is 1.04 eV (32%) under one laboratory's measurement. On HfO₂ on GaAs(110): Its faces' As was allowed to bond to the film's metal but not to O, which sets a large dipole. One As atom there is threefold. In HSE06 the film's bands, and probably its defects' levels with them, lie 1.1 eV lower against the channel than on a cation-terminated (001) face, and the barrier for electrons is 1.0 eV in place of 2.1."}], "members": [{"member": "no added charge", "note": "It breaks As12–H218. It forms As9–H218. In HSE06 and r²SCAN H218 ends on As9 alone, and not midway in a bond.", "HSE06": 1.44, "HISS": 1.66, "r²SCAN": 1.37, "RPBE": 1.21}, {"member": "+1", "note": "It breaks As12–H218. It forms As9–H218. In r²SCAN H218 ends on As9 alone, and not midway in a bond. The hybrids' values are single points on r²SCAN's path. In HSE06, HISS and r²SCAN throughout the step a carrier stays in the stack's own bands, or on atoms further from the site, so the reacting atoms have another charge than the cell's, and the energies have no correction.", "HSE06": 1.44, "HISS": 1.66, "r²SCAN": 1.37}], "agreement": {"margin": 0.05, "all methods": {"on_each_member's_sign": {"agree": 2, "disagree": 0}, "on_each_pair's_order": {"agree": 0, "disagree": 0, "too_close_to_tell": 1}}, "HISS against HSE06": {"on_each_member's_sign": {"agree": 2, "disagree": 0}, "on_each_pair's_order": {"agree": 0, "disagree": 0, "too_close_to_tell": 1}, "mean_difference": 0.22, "mean_absolute_difference_as_percent_of_the_mean_size": 15.3, "mean_absolute_difference_in_changes_between_members_as_percent_of_their_mean_size": null}, "r²SCAN against HSE06": {"on_each_member's_sign": {"agree": 2, "disagree": 0}, "on_each_pair's_order": {"agree": 0, "disagree": 0, "too_close_to_tell": 1}, "mean_difference": -0.07, "mean_absolute_difference_as_percent_of_the_mean_size": 4.9, "mean_absolute_difference_in_changes_between_members_as_percent_of_their_mean_size": null}}}, {"quantity": "the reverse barrier, in eV", "methods_and_checks": [{"for": ["no added charge"], "about": "Plane-wave PAW DFT, with waves that fade out about a cutoff of 510 eV and end at 561, the one k-point (¼, ¼, ¼) and 0.01 eV of Gaussian smearing. A learned potential proposed each route, and r²SCAN and HSE06 each relaxed its ends and its elastic band, unless a member's note says otherwise. The other hybrids are single points on HSE06's path, and the other functionals on r²SCAN's. Each member has its own lowest route, so the partner atoms can differ, as well as what the series changes. A route has a start and an end. Each is this route's own local minimum, with the reactants or the products side by side, and their lowest form can lie well under it. Against 10 measured activation energies of H₂'s reaction with dangling bonds and of the H's loss, with zero-point terms, HSE06 was 0.35 eV off on average (16% of their size). That missed our marks, but beat predicting no change between like cases. The others' mean misses were: HISS 0.36 eV (17%), r²SCAN 0.39 eV (18%). At the Si and Ge of a channel, its barriers counted from H₂ in the gas were on average 0.33 eV too low (21%), and its energies to free an H atom 0.48 eV too high (18%). Some of the measured barriers count from H₂ dissolved in the oxide, which could move that first error by 0.1 eV (6%) either way. Those are all in Si, SiGe, SiC or SiO₂, and no other material's, passivant's or step's energy was checked. On HfO₂ on GaAs(110): Its faces' As was allowed to bond to the film's metal but not to O, which sets a large dipole. One As atom there is threefold. In HSE06 the film's bands, and probably its defects' levels with them, lie 1.1 eV lower against the channel than on a cation-terminated (001) face, and the barrier for electrons is 1.0 eV in place of 2.1."}, {"for": ["+1"], "about": "Plane-wave PAW DFT, with waves that fade out about a cutoff of 510 eV and end at 561, the one k-point (¼, ¼, ¼) and 0.01 eV of Gaussian smearing. A learned potential proposed each route, and r²SCAN and HSE06 each relaxed its ends and its elastic band, unless a member's note says otherwise. The other hybrids are single points on HSE06's path, and the other functionals on r²SCAN's. Each member has its own lowest route, so the partner atoms can differ, as well as what the series changes. A route has a start and an end. Each is this route's own local minimum, with the reactants or the products side by side, and their lowest form can lie well under it. Against 10 measured activation energies of H₂'s reaction with dangling bonds and of the H's loss, with zero-point terms, HSE06 was 0.35 eV off on average (16% of their size). That missed our marks, but beat predicting no change between like cases. The others' mean misses were: HISS 0.36 eV (17%), r²SCAN 0.39 eV (18%). At the Si and Ge of a channel, its barriers counted from H₂ in the gas were on average 0.33 eV too low (21%), and its energies to free an H atom 0.48 eV too high (18%). Some of the measured barriers count from H₂ dissolved in the oxide, which could move that first error by 0.1 eV (6%) either way. Those are all in Si, SiGe, SiC or SiO₂, and no other material's, passivant's or step's energy was checked. For HfO₂ on GaAs(110), the HSE06 barrier for holes from GaAs into amorphous HfO₂, as a mean over its interfaces, is 0.92 eV (38%) over the median of 3 laboratories' measurements, which span 0.8 eV. For HfO₂ on GaAs(110), the HSE06 barrier for electrons from the valence edge of GaAs into amorphous HfO₂, as a mean over its interfaces, is 1.04 eV (32%) under one laboratory's measurement. On HfO₂ on GaAs(110): Its faces' As was allowed to bond to the film's metal but not to O, which sets a large dipole. One As atom there is threefold. In HSE06 the film's bands, and probably its defects' levels with them, lie 1.1 eV lower against the channel than on a cation-terminated (001) face, and the barrier for electrons is 1.0 eV in place of 2.1."}], "members": [{"member": "no added charge", "note": "It breaks As12–H218. It forms As9–H218. In HSE06 and r²SCAN H218 ends on As9 alone, and not midway in a bond.", "HSE06": 1.45, "HISS": 1.66, "r²SCAN": 1.38, "RPBE": 1.21}, {"member": "+1", "note": "It breaks As12–H218. It forms As9–H218. In r²SCAN H218 ends on As9 alone, and not midway in a bond. The hybrids' values are single points on r²SCAN's path. In HSE06, HISS and r²SCAN throughout the step a carrier stays in the stack's own bands, or on atoms further from the site, so the reacting atoms have another charge than the cell's, and the energies have no correction.", "HSE06": 1.45, "HISS": 1.66, "r²SCAN": 1.38}], "agreement": {"margin": 0.05, "all methods": {"on_each_member's_sign": {"agree": 2, "disagree": 0}, "on_each_pair's_order": {"agree": 0, "disagree": 0, "too_close_to_tell": 1}}, "HISS against HSE06": {"on_each_member's_sign": {"agree": 2, "disagree": 0}, "on_each_pair's_order": {"agree": 0, "disagree": 0, "too_close_to_tell": 1}, "mean_difference": 0.21, "mean_absolute_difference_as_percent_of_the_mean_size": 14.5, "mean_absolute_difference_in_changes_between_members_as_percent_of_their_mean_size": null}, "r²SCAN against HSE06": {"on_each_member's_sign": {"agree": 2, "disagree": 0}, "on_each_pair's_order": {"agree": 0, "disagree": 0, "too_close_to_tell": 1}, "mean_difference": -0.07, "mean_absolute_difference_as_percent_of_the_mean_size": 4.8, "mean_absolute_difference_in_changes_between_members_as_percent_of_their_mean_size": null}}}, {"quantity": "the reaction energy, in eV", "methods_and_checks": [{"for": ["no added charge"], "about": "Plane-wave PAW DFT, with waves that fade out about a cutoff of 510 eV and end at 561, the one k-point (¼, ¼, ¼) and 0.01 eV of Gaussian smearing. A learned potential proposed each route, and r²SCAN and HSE06 each relaxed its ends and its elastic band, unless a member's note says otherwise. The other hybrids are single points on HSE06's path, and the other functionals on r²SCAN's. Each member has its own lowest route, so the partner atoms can differ, as well as what the series changes. A route has a start and an end. Each is this route's own local minimum, with the reactants or the products side by side, and their lowest form can lie well under it. Against 10 measured activation energies of H₂'s reaction with dangling bonds and of the H's loss, with zero-point terms, HSE06 was 0.35 eV off on average (16% of their size). That missed our marks, but beat predicting no change between like cases. The others' mean misses were: HISS 0.36 eV (17%), r²SCAN 0.39 eV (18%). At the Si and Ge of a channel, its barriers counted from H₂ in the gas were on average 0.33 eV too low (21%), and its energies to free an H atom 0.48 eV too high (18%). Some of the measured barriers count from H₂ dissolved in the oxide, which could move that first error by 0.1 eV (6%) either way. Those are all in Si, SiGe, SiC or SiO₂, and no other material's, passivant's or step's energy was checked. On HfO₂ on GaAs(110): Its faces' As was allowed to bond to the film's metal but not to O, which sets a large dipole. One As atom there is threefold. In HSE06 the film's bands, and probably its defects' levels with them, lie 1.1 eV lower against the channel than on a cation-terminated (001) face, and the barrier for electrons is 1.0 eV in place of 2.1."}, {"for": ["+1"], "about": "Plane-wave PAW DFT, with waves that fade out about a cutoff of 510 eV and end at 561, the one k-point (¼, ¼, ¼) and 0.01 eV of Gaussian smearing. A learned potential proposed each route, and r²SCAN and HSE06 each relaxed its ends and its elastic band, unless a member's note says otherwise. The other hybrids are single points on HSE06's path, and the other functionals on r²SCAN's. Each member has its own lowest route, so the partner atoms can differ, as well as what the series changes. A route has a start and an end. Each is this route's own local minimum, with the reactants or the products side by side, and their lowest form can lie well under it. Against 10 measured activation energies of H₂'s reaction with dangling bonds and of the H's loss, with zero-point terms, HSE06 was 0.35 eV off on average (16% of their size). That missed our marks, but beat predicting no change between like cases. The others' mean misses were: HISS 0.36 eV (17%), r²SCAN 0.39 eV (18%). At the Si and Ge of a channel, its barriers counted from H₂ in the gas were on average 0.33 eV too low (21%), and its energies to free an H atom 0.48 eV too high (18%). Some of the measured barriers count from H₂ dissolved in the oxide, which could move that first error by 0.1 eV (6%) either way. Those are all in Si, SiGe, SiC or SiO₂, and no other material's, passivant's or step's energy was checked. For HfO₂ on GaAs(110), the HSE06 barrier for holes from GaAs into amorphous HfO₂, as a mean over its interfaces, is 0.92 eV (38%) over the median of 3 laboratories' measurements, which span 0.8 eV. For HfO₂ on GaAs(110), the HSE06 barrier for electrons from the valence edge of GaAs into amorphous HfO₂, as a mean over its interfaces, is 1.04 eV (32%) under one laboratory's measurement. On HfO₂ on GaAs(110): Its faces' As was allowed to bond to the film's metal but not to O, which sets a large dipole. One As atom there is threefold. In HSE06 the film's bands, and probably its defects' levels with them, lie 1.1 eV lower against the channel than on a cation-terminated (001) face, and the barrier for electrons is 1.0 eV in place of 2.1."}], "members": [{"member": "no added charge", "note": "It breaks As12–H218. It forms As9–H218. In HSE06 and r²SCAN H218 ends on As9 alone, and not midway in a bond.", "HSE06": -0.01, "HISS": -0.01, "r²SCAN": -0.01, "RPBE": 0.0}, {"member": "+1", "note": "It breaks As12–H218. It forms As9–H218. In r²SCAN H218 ends on As9 alone, and not midway in a bond. The hybrids' values are single points on r²SCAN's path. In HSE06, HISS and r²SCAN throughout the step a carrier stays in the stack's own bands, or on atoms further from the site, so the reacting atoms have another charge than the cell's, and the energies have no correction.", "HSE06": -0.01, "HISS": 0.0, "r²SCAN": -0.01}], "agreement": {"margin": 0.05, "all methods": {"on_each_member's_sign": {"agree": 0, "disagree": 0, "too_close_to_tell": 2}, "on_each_pair's_order": {"agree": 0, "disagree": 0, "too_close_to_tell": 1}}, "HISS against HSE06": {"on_each_member's_sign": {"agree": 0, "disagree": 0, "too_close_to_tell": 2}, "on_each_pair's_order": {"agree": 0, "disagree": 0, "too_close_to_tell": 1}, "mean_difference": 0.005, "mean_absolute_difference_as_percent_of_the_mean_size": null, "mean_absolute_difference_in_changes_between_members_as_percent_of_their_mean_size": null}, "r²SCAN against HSE06": {"on_each_member's_sign": {"agree": 0, "disagree": 0, "too_close_to_tell": 2}, "on_each_pair's_order": {"agree": 0, "disagree": 0, "too_close_to_tell": 1}, "mean_difference": 0.0, "mean_absolute_difference_as_percent_of_the_mean_size": null, "mean_absolute_difference_in_changes_between_members_as_percent_of_their_mean_size": null}}}]}